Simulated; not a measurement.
{"material": "amorphous Ni₇₀Pd₃₀", "nominal_atomic_percent": {"Ni": 70.0, "Pd": 30.0}, "how_its_cells_were_made": "The learned potential PET-MAD-S 1.6 cooled 6 melts of about 100 atoms (starting temperature 1500 to 1700 K) at 13 to 110 K/ps, with its pressure corrected to DFT's, to 45% of their starting temperature, and then to 300 K in a few ps. VASP, in r²SCAN at one k-point, without spin, then relaxed each glass's atoms and volume at 0 K. So fast a quench leaves more disorder than a real glass has, and the composition may really crystallise or unmix.", "cells": 6, "density": {"method": "The volume that VASP's r²SCAN gave after the learned potential's quench.", "known_error": "Against 31 measured amorphous metals it was 3% high on average, and its root-mean-square error in a change was 9%.", "g_per_cm3": 10.1}, "resistivity": {"method": "Calculated by the Kubo–Greenwood formula, in r²SCAN without spin, by our plane-wave PAW DFT code, at 500 eV on a shifted 3×3×3 mesh. The formula's delta function is broadened to a half-width of 0.1 eV at 1/e of its height. The cells' conductivities are averaged over the axes and then over the cells. The structure is VASP's relaxed one, with no thermal motion, so the temperature enters only by the Fermi function. Spin–orbit coupling, localisation beyond the cell, and a real sample's impurities, voids and surfaces are left out.", "known_error": "It narrowly missed our bar on 93 measured amorphous metals with under 40% of Mn, Fe and Co. It was about 10% low on average, and the root-mean-square error of the logarithm was 26% (32% among films), against 53% for one constant. By a split made afterwards, the 71 that are based on transition metals give 21% against 28%, with 83% of clearly different pairs in the right order, where our bar is 85%. All ten that measure over 300 µΩ cm came out at 0.4 to 0.7 of that. Only one of the 93 held nitrogen, and none was a boride or phosphide of an early transition metal.", "numerical_tests": "In tests on other cells, a 4×4×4 mesh moved seven resistivities by −2 to +7%. In PBEsol, 200 atoms moved three glasses' by about 1%, and raised a better conductor's by 19%. Our own sum on VASP's matrix elements agreed within 3% in three cells, in r²SCAN and PBEsol.", "cautions": ["Some of these results are doubtful; see the notes after them."], "at_300_k_microohm_cm": 59.7, "its_standard_error_over_the_cells": 0.4, "by_cell_microohm_cm": {"1": 58.8, "2": 58.6, "3": 61.4, "4": 59.3, "5": 60.2, "6": 60.0}, "at_other_broadenings_microohm_cm": {"0.05 eV": 58.0, "0.2 eV": 68.6, "0.4 eV": 90.7}, "notes_on_the_results": {"cautions": ["In cell 5, Bragg reflections are stronger than in most of our glasses, and such partial order can lower the resistivity.", "In cell 5, the program found no broadening at which the conductivity is level at 300 K.", "Among the 16 checked alloys that were calculated at under 100 µΩ cm, one constant did nearly as well as this method (27% against 24%), and so good a conductor can need a larger cell."]}}, "thermal_conductivity": {"method": "The electrons' part is from the same Kubo–Greenwood sums, in r²SCAN without spin, by our plane-wave PAW DFT code. The vibrations' part is by the harmonic theory of Allen and Feldman, in r²SCAN without spin, by our plane-wave PAW DFT code. That relaxed the atoms of cells 1 and 2 again, and found the force constants by perturbation theory, at 500 eV and Γ with the levels smeared by 0.2 eV. They were interpolated to 4×4×4 wavevectors, and the theory's delta function was given a standard deviation of 0.57 to 0.58 meV. The structure is frozen at every temperature. Anharmonicity and the long free paths of sound waves are left out.", "known_error": "It failed our check on 17 totals from laboratories, with a root-mean-square error of the logarithm of 44%, against 42% for a guess from one resistivity for all. Without one paper's three Fe–Sn films, whose values are indirect, those are 27 and 39%. By a split made afterwards, the seven non-magnetic ones, all bulk glasses of Zr or Pd, give 9 and 15%, but are too few to judge by. The electrons' part has the resistivity's error. In five non-magnetic glasses the vibrations' part was 0.4 to 0.8 of what the measured total leaves after the Wiedemann–Franz law. Only room temperature was compared.", "total_at_300_k_w_per_m_k": 13.0, "electrons_part_at_300_k_w_per_m_k": 12.1, "their_lorenz_number_v2_per_k2": 2.42e-08, "vibrations_part_at_300_k_w_per_m_k": 0.87, "total_by_temperature_w_per_m_k": {"100 K": 4.74, "150 K": 6.91, "200 K": 8.99, "250 K": 11.0, "300 K": 13.0, "400 K": 16.8, "500 K": 20.4, "600 K": 24.0}}, "thermopower": {"method": "The same Kubo–Greenwood sums, in r²SCAN without spin, by our plane-wave PAW DFT code.", "known_error": "It isn't converged in the mesh or the broadening, and halving or doubling that flipped its sign in about a third of 270 alloys. In three papers' nine glasses, eight of them based on Ca or Ga, its sign was right, and its root-mean-square error was 4 µV/K, against 6 for guessing zero. It didn't follow their changes with composition.", "at_300_k_microvolt_per_k": 5.3, "its_standard_error_over_the_cells": 0.6, "at_other_broadenings_microvolt_per_k": {"0.05 eV": 2.0, "0.2 eV": 11.8}}, "density_of_states": {"method": "Our sums over the same levels, in r²SCAN without spin, by our plane-wave PAW DFT code, each broadened by exp(−x²/s²) with s = 0.15 eV, and counting both spins.", "known_error": "It wasn't checked against measurements. A measured Sommerfeld coefficient is larger than the bare one, by the electrons' coupling to vibrations and spins.", "at_the_fermi_level_per_ev_and_atom": 2.6, "bare_sommerfeld_coefficient_mj_per_k2_and_mole_of_atoms": 6.1, "by_depth_below_the_fermi_level_per_ev_and_atom": {"0.5 eV": 2.67, "1 eV": 2.14, "1.5 eV": 2.01, "2 eV": 1.91, "2.5 eV": 1.84, "3 eV": 1.85, "3.5 eV": 1.64, "4 eV": 1.34, "4.5 eV": 1.18, "5 eV": 0.95, "5.5 eV": 0.38, "6 eV": 0.19, "6.5 eV": 0.15, "7 eV": 0.09, "7.5 eV": 0.09, "8 eV": 0.04}}, "thermodynamics": {"method": "Our harmonic sums over the modes of cells 1 and 2, in r²SCAN without spin, by our plane-wave PAW DFT code, at constant volume and with no part for electrons or spins.", "known_error": "They weren't checked against measurements. They leave out anharmonicity, expansion, the glass transition and the configurational entropy.", "heat_capacity_j_per_g_k": {"100 K": 0.208, "150 K": 0.267, "200 K": 0.295, "250 K": 0.311, "300 K": 0.32, "400 K": 0.329, "500 K": 0.333, "600 K": 0.336}, "vibrational_entropy_at_300_k_j_per_k_and_mole_of_atoms": 33.2, "zero_point_energy_mev_per_atom": 32.4}, "notes_on_the_results": {"remarks": ["4 of the 6 melts showed Bragg peaks at first, and ended amorphous only when cooled again, faster."]}, "run_times": ["r²SCAN ground state and Kubo–Greenwood sums in our DFT code, 6 runs (100 atoms): 226 to 263 s each on 16 vCPUs (AMD EPYC).", "r²SCAN relaxation, perturbation theory and Allen–Feldman sums in our DFT code, 2 runs (100 atoms): 902 to 1,005 s each on 16 vCPUs (AMD EPYC)."]}